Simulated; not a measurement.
{"formula": "Tm2Ti2O7", "space_group": "Fd-3m", "property": "point defect", "of": {"defect": "Cl on O's site", "site": ["O", "48f", 0.4176, 0.125, 0.125]}, "method": {"name": "r²SCAN supercell at one k-point, searched from several starting structures in PBEsol, relaxed in VASP, given its energies by single points in our DFT code, corrected for its size, and set against HSE06's band edges", "program": "VASP 6.6.1 for the supercells' structures, with our DFT code for their energies, our DFT code for the band edges and the permittivity, and pydefect 0.10.1 for the correction", "known_error": "Twenty donors' levels were 0.15 eV from measured ones on average, but the seven deeper than 0.1 eV were 0.4 off and the worst 1.4; formation energies were 0.5 eV off for Schottky and Frenkel pairs, nearly all in halides, and a like calculation of neutral oxygen vacancies was 0.8 eV off. All those tests but the oxygen vacancies' had VASP's energies for the supercells, and not our DFT code's. The cells weren't relaxed again in our DFT code, which would usually change the energies only slightly."}, "notes": ["Charges from +1 to −1 were calculated, in a supercell of 88 atoms whose images lie 10.0 Å apart. There, at one mean-value k-point, away from Γ, VASP relaxed eleven defect structures with PBEsol, and then, with r²SCAN, the best at each charge that the defect held. A relaxation stops, often at its first step in the second functional, once it is predicted to gain under 4 meV more in the first or 8 meV in the second, and that gain is counted. One that runs out of steps may have up to 50 meV left. The size correction (after Kumagai and Oba) uses a static permittivity of over 200.", "Aligned by the mean electrostatic potential, HSE06's valence-band top lies 0.69 eV below r²SCAN's, and its conduction-band bottom 0.55 eV above r²SCAN's, whose gap is 3.17 eV with the supercell's settings. The 4f electrons of Tm are held in the core, so any band edge, level or trapping that they would bring is left out. Unless it is said below, a deep level stays put while those edges move, so its depth changes by that edge's shift.", "The competing phases have Tm only as trivalent, so a real phase with another valence could raise the defect's least cost.", "Only the nearest neighbours are listed, so longer bonds may be left out. In such a compound of Ti, HSE06's gap may be too wide as well as too narrow, and the levels' depths err with it. The edges' error also passes into the formation energies of charged states, and of those with a shallow or localised carrier.", "The remaining notes are on the crystal's structure and ground state.", "A real form can lie above another if it is made at high pressure or temperature. DFT can also misrank two forms, as r²SCAN puts rutile above anatase, and hcp Co above bcc.", "Tm is calculated as trivalent, with its 4f electrons held in the core, so their moment and levels are left out. Its PAW file is pslibrary's, regenerated with an added f projector that was set by agreement with VASP.", "Tm's empty 4f level may really lie below the conduction band, and narrow the gap.", "The gap in r²SCAN is usually too narrow, unless a real 4f level lies inside it."], "caution": "Some of these results are doubtful; see the notes after them.", "values": {"host_band_gap_eV": 4.41, "stable_charges": [1], "further_charges_may_be_stable": true, "transition_levels": [], "formation_energy_with_fermi_level_at_valence_band_top_eV": {"+1": -1.15}, "formation_energy_with_fermi_level_in_mid_gap_eV": 1.06, "growth_for_these_energies": {"favours_the_defect": "most", "chemical_potentials_from_elements_at_0_K_eV": {"Cl": -2.06, "O": -3.41}, "in_equilibrium_with": ["solid Tm₂TiO₅ from the Materials Project", "solid Tm₃Ti₄O₁₂ (structure by analogy)", "solid TmTiO₃Cl from the Materials Project"]}}, "structure": {"origin_choice": 2, "cell": {"a": 9.996}, "sites": [["Tm", "16c", 0, 0, 0], ["Ti", "16d", 0.5, 0.5, 0.5], ["O", "8a", 0.125, 0.125, 0.125], ["O", "48f", 0.4176, 0.125, 0.125]], "relaxed_in": "r²SCAN", "starting_structure": "a calculated one from the Materials Project"}, "ground_state": {"method": "r²SCAN", "program": "our DFT code", "energy_above_hull_meV_per_atom": 16, "magnetic_order_without_4f_moments": "none"}, "notes_on_the_results": {"notes": ["The formation energies and levels are from single points in our DFT code with r²SCAN, at the same k-point, on the structures that VASP relaxed: the perfect cell's and the defect's at charges of +1, 0 and −1. The elements' energies are our DFT code's too, as the chemical potentials are. The structures, the spins, the orbitals that decide which states count and the relaxation that follows a capture are VASP's. So are r²SCAN's own gap and band edges above. Our DFT code holds the 4f electrons of Tm in the core too, with an f projector that was set by agreement with VASP.", "At a charge of +1, it has 2 Ti at 2.36 Å, 2 Tm at 2.69 Å and 4 O at 2.68 Å, where O had 2 Ti at 1.95 Å, 2 Tm at 2.43 Å and 4 O at 2.57 Å. At a charge of −1, it has 2 Ti at 2.38 Å, 4 O at 2.69 Å and 2 Tm at 2.70 Å, where O had 2 Ti at 1.95 Å, 2 Tm at 2.43 Å and 4 O at 2.57 Å.", "The following capture's numbers are only for information, and aren't settled, since the energy of one of its two charges isn't. At a charge of −1 the defect can capture a hole from the valence-band top, which frees 3.25 eV. The atoms then move, by 2.1 amu^½ Å in mass-weighted distance, and give 0.81 eV to phonons, so the emission peaks at 2.44 eV. Of that relaxation, 0.12 eV is the correction for the cell's size, mostly for the ions' polarisation beyond it. The motion and its forces are only those within the cell. By the forces that set off that motion, the phonons' mean energy is 58 meV, and so the Huang–Rhys factor is 14. That makes the band 0.51 eV wide at half its height in the cold, and 0.57 eV at 300 K. The two states' parabolas cross 1.8 eV up, which is the classical barrier to capture without light. Any error in HSE06's gap passes into these energies. This capture is at the level (0/−1), 3.25 eV above the valence-band top and 1.16 eV below the conduction-band bottom. That isn't among the levels above, since the state at a charge of 0 misses being stable by 0.16 eV where it comes nearest. In that state, with one unpaired electron and 73% of the atoms' spin on two Ti, it has 2 Ti at 2.36 Å, 2 Tm at 2.69 Å and 4 O at 2.69 Å, where O had 2 Ti at 1.95 Å, 2 Tm at 2.43 Å and 4 O at 2.57 Å.", "It didn't settle on every site, so a lower one may have been missed. Not every starting structure settled in the search for a distortion that traps an electron at a charge of +1, so a lower state at a charge of 0 may have been missed.", "These further numbers aren't settled. At a charge of 0 the search for a trapped electron found one that is bound by 0.94 eV, but without the electron that structure relaxes in PBEsol to 0.16 eV below the counted one at +1. The distortion that traps the electron costs 0.81 eV, so that its light would peak at 2.66 eV.", "At a charge of −1, but for the move of the conduction-band bottom to HSE06's, electrons are bound hardly more deeply than in the perfect crystal, if at all, and may lie on the host. So that charge isn't counted. Whether a charge more negative than +1 is stable isn't known, since that turns on an energy that this method can't give.", "These numbers aren't settled, and are only for information. With the Fermi level at the valence-band top, the formation energy came out at 2.42 eV at a charge of 0 and 5.67 eV at −1. Counted from the valence-band top, the runs put the level (+1/−1) at 3.41 eV.", "Cl₂ and O₂ are taken as no richer than at 1000 K and 1 bar, and all else is at 0 K. With the Fermi level less than 1.15 eV above the valence-band top its energy is below zero, so it would form until it had pushed the Fermi level back. The supercell's shape and volume were held, and the strain around this Cl reaches its images, so the formation energies may be too high or too low.", "The remaining notes are on the crystal's structure and ground state.", "The crystal lies 16 meV per atom above another structure of this formula, one from the Materials Project in space group P2_1."]}, "run_times": {"this_property": ["Our DFT code, r²SCAN single point (22 atoms, 4×4×4 k-mesh): 8 s on 4 vCPUs (AMD EPYC).", "Our DFT code, HSE06 single point with band energies (22 atoms, 3×3×3 k-mesh, bands at 1 k-point): 32 s on 16 vCPUs (AMD EPYC).", "Our DFT code, r²SCAN single point with band energies (22 atoms, 4×4×4 k-mesh, bands at 4 k-points): 5 s on 4 vCPUs (AMD EPYC).", "Our DFT code, r²SCAN DFPT Γ-point phonons, permittivity and Born charges with their ground state (22 atoms, 4×4×4 k-mesh, 6×6×6 k-mesh for the field's response in a reduced basis): 6.0 min on 16 vCPUs (AMD EPYC).", "pydefect, finite-size charge corrections, 14 runs: 2 to 3 s each on 4 vCPUs, summing to 36 s.", "Our DFT code, r²SCAN single point, 4 runs (88 atoms, 1 k-point): from 20 s (charged cell) to 34 s (spin-polarised) on 16 vCPUs (Intel Xeon), summing to 99 s.", "Its runs, timed or not, include those on the perfect crystal, and any on an element, but not those behind its hull of competing phases."]}}